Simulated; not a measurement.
{"formula": "KZnCrCl6", "space_group": "P-31c", "property": "band gap", "method": {"name": "HSE06, without phonons or spin–orbit coupling", "program": "dft", "known_error": "In our tests on 44 magnetic insulators of 3d metals, HSE06 missed the measured gap, mostly an edge of absorption, by 0.7 eV on average, and was usually too wide."}, "notes": ["HSE06's band edges were sought on its k-mesh, at points where the ground state's bands lie at or near their edges, and where its own levels pointed to a narrower gap. So a place that symmetry doesn't fix is usually taken from those bands, and is only rough.", "Excitations within a partly filled d shell can absorb light far below this gap.", "Coordinates of k are in the reciprocal axes of the conventional cell.", "The remaining notes are on the crystal's structure and ground state.", "r²SCAN+U+rVV10 can choose the wrong magnetic order, or give one to a crystal that really has none."], "caution": "The crystal's structure or ground state is in some doubt; see the notes after the results.", "structure": {"cell": {"a": 6.223, "c": 13.672}, "sites": [["K", "2b", 0, 0, 0], ["Zn", "2c", "1/3", "2/3", 0.25], ["Cr", "2d", "2/3", "1/3", 0.25], ["Cl", "12i", 0.011, 0.3719, 0.6505]], "relaxed_in": "r²SCAN+U+rVV10 (U = 1 eV on Cr)", "starting_structure": "a calculated one from the Alexandria database"}, "values": {"band_gap_eV": 4.2, "gap_type": "direct", "valence_top_at": "near k = (0.62, −0.29, 0.33)", "conduction_bottom_at": "near k = (0.62, −0.29, 0.33)", "least_direct_gap_eV": 4.2, "sizes_of_the_largest_moments_within_atomic_spheres_μB": {"Cr": 2.77}}, "ground_state": {"method": "r²SCAN+U+rVV10", "program": "dft", "energy_above_hull_meV_per_atom": 20, "band_gap_eV": 2.97, "magnetic_order": "ferromagnetic", "kind_of_order_is_decided_in_this_method": false}, "notes_on_the_results": {"notes": ["Both edges belong to the majority spin.", "The conduction bands are as low at a point near k = (0.29, 0.29, 0.33), to within 0.01 eV.", "The remaining notes are on the crystal's structure and ground state.", "The magnetic order is undecided, since the lowest states are too close to rank with confidence.", "The gap depends on the order: in r²SCAN+U+rVV10 and on the same k-points, another state, with opposed spins and no net moment, has a gap that is 0.06 eV wider."]}, "run_times": {"this_property": ["HSE06 single point with band energies (18 atoms, 32 k-points, bands at 2 k-points, spin-polarised): 2.1 min on 16 vCPUs (Intel Xeon)."]}}